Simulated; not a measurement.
{"formula": "BaLaRh2In4", "space_group": "Amm2", "property": "Bader charges", "method": {"name": "r²SCAN, with Bader's analysis of the density", "program": "our DFT code", "known_error": "In our tests on over 100 crystals, our DFT code's and VASP's mean charges of an element differed by 0.01 e in the median, and by about 0.3 e at most, in perchlorates, where our DFT code's match a calculation with all the electrons."}, "notes": ["Sites are numbered by element in the order of the structure's list, and are given only where an element's atoms differ by 0.05 e or more.", "A Bader charge is not an oxidation state: in a salt it's usually smaller, and in an alloy it also counts how the atoms share the space.", "Our own script averages the atoms' charges, and gives any maximum of the density on a bond between two like atoms of a non-metal or metalloid to those atoms.", "Electrons between the atoms, as in an electride, count as an atom's unless the density has a maximum there."], "values": {"mean_charges_e": {"Ba": 1.11, "La": 1.39, "Rh": -1.12, "In": -0.07}, "charges_of_unlike_sites_e": {"Rh1": -1.06, "Rh2": -1.18, "In1": -0.1, "In2": -0.03}, "mean_basin_volumes_Å3": {"Ba": 25.3, "La": 24.2, "Rh": 23.4, "In": 24.6}}, "structure": {"cell": {"a": 8.033, "b": 4.581, "c": 10.572}, "sites": [["Ba", "2a", 0, 0, 0], ["La", "2b", 0.5, 0, 0.1089], ["Rh", "2a", 0, 0, 0.2661], ["Rh", "2b", 0.5, 0, 0.8589], ["In", "4c", 0.2018, 0, 0.7142], ["In", "4c", 0.3042, 0, 0.3989]], "relaxed_in": "r²SCAN", "starting_structure": "a calculated one from the Open Quantum Materials Database"}, "ground_state": {"method": "r²SCAN", "program": "our DFT code", "energy_above_hull_meV_per_atom": 33, "magnetic_order": "none"}, "run_times": {"this_property": ["Our DFT code, r²SCAN single point with Bader charges (8 atoms, 480 k-points): 47 s on 4 vCPUs (AMD EPYC)."]}}